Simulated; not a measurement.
{"formula": "Nb2MoMn", "space_group": "Pmma", "property": "plasma frequency and Fermi velocity", "method": {"name": "r²SCAN", "program": "The DFT code and BoltzTraP2 26.3.1", "known_error": "In our tests on 28 metals, its plasma frequencies missed the measured ones by 13% in the median and were mostly too high, most of all in the magnets Fe and FeSn, at 1.7 and 2.6 times the measured."}, "notes": ["BoltzTraP2 interpolated the bands from 990 irreducible k-points. The sums over the Fermi surface are at 300 K, without spin–orbit coupling. The plasma frequency is Drude's, unscreened. All electrons are taken to have one mean free path λ, which isn't calculated. Correlations that make electrons heavier are left out.", "These are the figures of the magnetic order that is given, and can change much with that order.", "The remaining notes are on the crystal's structure and ground state.", "r²SCAN can give a metal moments that are too large, or that the real one lacks, and can choose the wrong order."], "structure": {"cell": {"a": 4.44, "b": 3.215, "c": 8.994}, "sites": [["Nb", "2e", 0.25, 0, 0.1233], ["Nb", "2e", 0.25, 0, 0.6249], ["Mo", "2f", 0.25, 0.5, 0.3688], ["Mn", "2f", 0.25, 0.5, 0.8829]], "relaxed_in": "r²SCAN", "starting_structure": "a calculated one from the Alexandria database"}, "values": {"plasma_frequency_eV": 4.1, "rms_fermi_velocity_1e5_m_per_s": 4.34, "resistivity_times_mean_free_path_1e-16_ohm_m2": 14.1, "lowest_plasma_frequency_eV": 2.05, "highest_plasma_frequency_eV": 5.03, "resistivity_times_mean_free_path_along_best_axis_1e-16_ohm_m2": 9.23, "resistivity_times_mean_free_path_along_worst_axis_1e-16_ohm_m2": 52.9}, "ground_state": {"method": "r²SCAN", "program": "dft", "energy_above_hull_meV_per_atom": 67, "magnetic_order": "antiferromagnetic"}, "notes_on_the_results": {"notes": ["The plasma frequency is 5.03 eV along b, 4.57 along a and 2.05 along c, with a root mean square of 4.10. On their own k-mesh, these sums have 0.55 states per eV and atom at the Fermi level.", "The resistivity times λ is 9.23 × 10⁻¹⁶ Ω m² along b, 11.7 along a and 52.9 along c, with a harmonic mean of 14.1."]}, "run_times": {"this_property": ["r²SCAN single point with band energies, 9 runs (16 atoms, 352 k-points, spin-polarised): from 31 s (bands at 70 k-points) to 86 s (bands at 320 k-points) on 16 vCPUs (AMD EPYC), summing to 8.7 min.", "BoltzTraP2, band interpolation and Boltzmann transport, 4 runs (16 atoms, 28 bands): from 5 s (70 irreducible k-points) to 11 s (990 irreducible k-points) on 4 vCPUs (AMD EPYC), summing to 30 s.", "Together these used 2.4 vCPU-hours."]}}